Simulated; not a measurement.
{"formula": "SrHI", "space_group": "P4/nmm", "property": "Bader charges", "method": {"name": "r²SCAN+rVV10, with Bader's analysis of the density", "program": "our DFT code", "known_error": "In our tests on over 100 crystals, our DFT code's and VASP's mean charges of an element differed by 0.01 e in the median, and by about 0.3 e at most, in perchlorates, where our DFT code's match a calculation with all the electrons."}, "notes": ["A Bader charge is not an oxidation state: in a salt it's usually smaller, and in an alloy it also counts how the atoms share the space.", "Our own script averages the atoms' charges, and gives any maximum of the density on a bond between two like atoms of a non-metal or metalloid to those atoms.", "The values leave out spin–orbit coupling.", "The remaining notes are on the crystal's structure and ground state.", "The gap in r²SCAN+rVV10 is typically 20 to 30% too narrow, by our tests.", "With spin–orbit coupling a gap in r²SCAN+rVV10 is usually too narrow, so it needn't be nearer the real one than the gap without."], "structure": {"origin_choice": 2, "cell": {"a": 4.303, "c": 8.381}, "sites": [["Sr", "2c", 0.25, 0.25, 0.1551], ["H", "2a", 0.75, 0.25, 0], ["I", "2c", 0.25, 0.25, 0.6678]], "relaxed_in": "r²SCAN+rVV10", "starting_structure": "a calculated one from the Materials Project"}, "values": {"mean_charges_e": {"Sr": 1.52, "H": -0.75, "I": -0.77}, "mean_basin_volumes_Å3": {"Sr": 19.4, "H": 12.1, "I": 46.1}}, "ground_state": {"method": "r²SCAN+rVV10", "program": "our DFT code", "energy_above_hull_meV_per_atom": 0, "magnetic_order": "none"}, "run_times": {"this_property": ["Our DFT code, r²SCAN+rVV10 single point with Bader charges (6 atoms, 216 k-points): 6 s on 4 vCPUs (AMD EPYC)."]}}